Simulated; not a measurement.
{"formula": "SnS2", "space_group": "P6_3mc", "property": "point defect", "of": {"defect": "Ga on Sn's site"}, "method": {"name": "HSE06 supercell at one k-point, with the atoms held where r²SCAN+rVV10 left them after a search in PBEsol, and corrected for its size", "program": "VASP 6.6.1, with our DFT code for the band gap and the permittivities, and pydefect 0.10.1 for the correction", "known_error": "Only two deep acceptors' levels were checked, which were 0.06 and 0.13 eV deeper than measured; it binds localised holes less deeply than our study in r²SCAN, by up to 2 eV in the widest gaps."}, "notes": ["Charges from +1 to −1 were calculated, in a supercell of 54 atoms whose images lie 11.0 Å apart. There, at one mean-value k-point, away from Γ, VASP relaxed eight defect structures with PBEsol, and then, with r²SCAN+rVV10, the best at each charge that the defect held. A relaxation stops, often at its first step in the second functional, once it is predicted to gain under 4 meV more in the first or 8 meV in the second, and that gain is counted. One that runs out of steps may have up to 50 meV left. The size correction (after Kumagai and Oba) uses a static permittivity of 5.5 to 16.8 by axis.", "VASP then ran HSE06 on four of the defect's structures and on the perfect cell, with the atoms held. Those are the states that were stable in r²SCAN or might become so, and the hybrid hasn't tested any other charge. The valence-band top is the perfect cell's highest level, moved by r²SCAN's step from its k-point to the true top, and the gap of 2.2 eV is HSE06's by our DFT code. These values leave out spin–orbit coupling, which hardly changes the ground state's gap.", "This Ga has no valence electron left to give once the defect's charge is −1, so at +1 the further holes are on the host's atoms, some of which may have formed a new bond. Only the nearest neighbours are listed, so longer bonds may be left out.", "The remaining notes are on the crystal's structure and ground state.", "The gap in r²SCAN+rVV10 is typically 20 to 30% too narrow, by our tests."], "values": {"host_band_gap_eV": 2.15, "stable_charges": [1, -1], "further_charges_may_be_stable": true, "transition_levels": [{"charges": "+1/-1", "above_valence_band_eV": 0.68, "below_conduction_band_eV": 1.48}]}, "structure": {"cell": {"a": 3.661, "c": 11.943}, "sites": [["Sn", "2b", "1/3", "2/3", 0], ["S", "2a", 0, 0, 0.1227], ["S", "2b", "1/3", "2/3", 0.3774]], "relaxed_in": "r²SCAN+rVV10", "starting_structure": "a calculated one from the Materials Project"}, "ground_state": {"method": "r²SCAN+rVV10", "program": "our DFT code", "energy_above_hull_meV_per_atom": 0, "magnetic_order": "none"}, "notes_on_the_results": {"notes": ["As the Fermi level rises through the gap, the defect's charge goes from +1 to −1. (+1/−1) lies 0.68 eV above the valence-band top and 1.48 eV below the conduction-band bottom. It takes more than one electron at once, but there the charge 0 lies 0.08 eV higher, so near that a negative U isn't shown.", "Counting from the valence-band top, the study from r²SCAN+rVV10's energies, in the same gap, has (+1/0) unsettled at 0.39 eV; (0/−1) at 0.76 eV. That study's energy at a charge of 0 isn't plain r²SCAN's, whose self-interaction tends to spread a carrier. The trapped hole's energy is taken from its orbital, as calculated in the same structure without that carrier.", "At a charge of −1, it has 6 S at 2.48 to 2.52 Å, where Sn had 6 S at 2.57 Å. At a charge of +1, it has 6 S at 2.30 to 2.53 Å, where Sn had 6 S at 2.57 Å, and lies 0.5 Å off the site, and 2 S atoms have moved 0.7 Å towards the defect's site.", "With self-interaction taken out, the study in r²SCAN traps a hole 0.76 eV from the valence-band top, at a charge of 0. Methods can differ by half an eV or more on such a carrier, even on one structure."]}, "run_times": {"this_property": ["Our DFT code, r²SCAN single point, 2 runs (6 atoms): 9 s (98 k-points) and 13 s (400 k-points) on 4 vCPUs (Intel Xeon).", "Our DFT code, r²SCAN single point with band energies, 4 runs (6 atoms): from 7 s (192 k-points, bands at 4 k-points) to 19 s (98 k-points, bands at 64 k-points) on 4 vCPUs, summing to 45 s.", "Our DFT code, HSE06 single point with band energies (6 atoms, 98 k-points, bands at 4 k-points): 38 s on 16 vCPUs (AMD EPYC).", "Our DFT code, r²SCAN DFPT Γ-point phonons, permittivity and Born charges with their ground state (6 atoms, 192 k-points, further k-points of its own for the field's response): 18 s on 16 vCPUs (AMD EPYC).", "pydefect, finite-size charge corrections, 17 runs: 2 to 5 s each on 4 vCPUs (AMD EPYC), summing to 50 s.", "Its runs, timed or not, include those on the perfect crystal, and the semilocal search for the defect's structures."]}}